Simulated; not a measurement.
{"formula": "C5H10ErNO8", "space_group": "P2_1", "property": "surface energy and band edges", "of": {"face": "(1 0 1)", "termination": "O (out of NO2), with 2 O (out of C2H5O2) at 0.38 Å, half a plane of H at 0.70 Å, C at 0.84 Å, C2H5 (out of C2H5O2) at 1.08 Å, NO (out of NO2) at 1.42 Å and 2 O at 2.14 Å beneath it as cut"}, "method": {"name": "r²SCAN+rVV10 on a slab, with HSE06 for the band edges that are marked so", "program": "our DFT code", "known_error": "In our tests on ten faces, ionisation energies were on average 0.4 eV off in HSE06 and 0.8 in r²SCAN, and up to 1.1 and 1.7 too low (MgO), and seven faces' affinities 0.3 and 0.4 eV off on average, and up to 0.9 and 1.2; the surface energy is untested."}, "notes": ["The band edges are the crystal's own, and leave out the face's states in the gap.", "The cut isn't flat, but goes round some atoms.", "The cut breaks 6.6 Er–O (2.36 to 2.40 Å) bonds per nm², besides 2.2 H···O (1.99 Å) hydrogen bonds, for the two new faces together.", "The band edges leave out the 4f levels of Er, which may really lie in the gap and set the ionisation energy or the affinity.", "The slab is bare and stoichiometric. A learned potential (PET-OMat) chose its cut and starting positions, from which r²SCAN+rVV10 relaxed it, with its middle held. A reconstruction may have been missed.", "The remaining notes are on the crystal's structure and ground state.", "Er is calculated as trivalent, with its 4f electrons held in the core, so their moment and levels are left out. Its PAW file is pslibrary's, regenerated with an added f projector that was set by agreement with VASP.", "The gap in r²SCAN+rVV10 is usually too narrow, but the 4f levels that are left out, above all Pr's and Tb's, can really lie inside a wide gap, and make the real one narrower still."], "caution": "Some of these results are doubtful; see the notes after them.", "structure": {"cell": {"a": 6.555, "b": 7.526, "c": 9.041, "beta": 100.54}, "sites": [["N", "2a", 0.158, -0.0062, 0.1934], ["H", "2a", 0.0654, 0.3958, 0.9852], ["H", "2a", 0.0907, 0.625, 0.9425], ["H", "2a", 0.0625, 0.7916, 0.433], ["H", "2a", 0.1638, 0.4581, 0.8221], ["H", "2a", 0.1582, 0.0558, 0.2967], ["H", "2a", 0.1718, 0.4011, 0.2697], ["H", "2a", 0.2112, 0.8646, 0.2153], ["H", "2a", 0.2574, 0.0578, 0.1348], ["H", "2a", 0.4186, 0.5914, 0.6051], ["H", "2a", 0.3963, 0.8201, 0.0324], ["Er", "2a", 0.3392, 0.0402, 0.7062], ["C", "2a", 0.0279, 0.7343, 0.5371], ["C", "2a", 0.056, 0.4932, 0.8955], ["C", "2a", 0.1511, 0.5437, 0.2457], ["C", "2a", 0.433, 0.4478, 0.5848], ["C", "2a", 0.4957, 0.2526, 0.0285], ["O", "2a", 0.0282, 0.1079, 0.7759], ["O", "2a", 0.112, 0.1164, 0.4756], ["O", "2a", 0.1279, 0.7892, 0.6597], ["O", "2a", 0.311, 0.6347, 0.2407], ["O", "2a", 0.3609, 0.3438, 0.6711], ["O", "2a", 0.3887, 0.1279, 0.9618], ["O", "2a", 0.4777, 0.9006, 0.5209], ["O", "2a", 0.4854, 0.3047, 0.1587]], "relaxed_in": "r²SCAN+rVV10", "starting_structure": "a measured one from the Crystallography Open Database", "slab": {"atoms": 250, "thickness_A": 24.1, "surface_cell": {"a": 7.53, "b": 12.1, "gamma": 90.0}}}, "values": {"surface_energy_J_per_m2": 0.38, "ionisation_energy_eV": 7.8, "electron_affinity_eV": 2.73, "ionisation_energy_hse06_eV": 8.63, "electron_affinity_hse06_eV": 2.19, "gap_at_face_eV": 4.19, "filled_surface_states_above_valence_top_eV": 0.89, "tensile_surface_stress_averaged_over_directions_N_per_m": 0.1, "outer_atoms_move_out_from_slab_middle_A": {"O": -1.13}}, "ground_state": {"method": "r²SCAN+rVV10", "program": "our DFT code", "energy_above_hull_meV_per_atom": 120, "magnetic_order_without_4f_moments": "none"}, "notes_on_the_results": {"notes": ["Relaxing moves O atoms by up to 2.4 Å, so the values are of a face that has rearranged, and may no longer end as it was cut."]}, "run_times": {"this_property": ["The learned potential PET-OMat, first guess at the structure, which DFT may not use (50 atoms): 19 s on 4 vCPUs (AMD EPYC).", "The learned potential PET-OMat, screening and relaxations of candidate slabs, 6 runs: from 8 s (at most 128 atoms) to 24 min (at most 200 atoms, 8 faces) on 16 vCPUs, summing to 66 min.", "Our DFT code, r²SCAN+rVV10 relaxation in a fixed cell, 6 runs (cell with vacuum): from 41 s (100 atoms, 9 k-points, 9 steps) to 3.9 min (150 atoms, 6 k-points, 13 steps) on 16 vCPUs, summing to 15 min.", "Our DFT code, r²SCAN+rVV10 single point, 12 runs: from 8 s (50 atoms, 30 k-points) to 94 s (250 atoms, 6 k-points, cell with vacuum) on 16 vCPUs, summing to 6.4 min.", "Our DFT code, r²SCAN+rVV10 single point with band energies, 4 runs: from 9 s (50 atoms, 24 k-points, bands at 1 k-point) to 5.0 min (250 atoms, 6 k-points, bands at 14 k-points, cell with vacuum) on 16 vCPUs (AMD EPYC), summing to 9.0 min.", "Our DFT code, r²SCAN+rVV10 single point with band energies (50 atoms, 12 k-points, bands at 1 k-point): 15 s on 4 vCPUs (AMD EPYC).", "Our DFT code, HSE06 single point with band energies (50 atoms, 12 k-points, bands at 2 k-points): 2.7 min on 16 vCPUs (AMD EPYC).", "Our DFT code, HSE06 single point (100 atoms, 4 k-points, cell with vacuum): 41 min on 16 vCPUs (AMD EPYC).", "Our DFT code, HSE06 single point, 2 runs (150 atoms, 2 k-points, cell with vacuum): 29 to 38 min each on 32 vCPUs (AMD EPYC).", "Together these used 73 vCPU-hours.", "These runs were for 3 cuts of its faces together."]}}